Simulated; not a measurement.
{"formula": "Rb3Bi3ZrS8", "space_group": "R-3m", "property": "refractive index and optical absorption", "method": {"name": "r²SCAN+rVV10 by independent particles, moved to HSE06's gap, without excitons, local fields, phonons or spin–orbit coupling", "program": "dft", "known_error": "In our tests on 54 crystals with direct gaps over 1.2 eV, it missed the refractive index measured below the gap by 3% on average, while Abbe numbers were about a quarter too high, and absorption near the edge was often only half the measured."}, "notes": ["If p, d or f levels of Bi form a band edge, spin–orbit coupling mixes them, which can brighten a weak or forbidden transition, though not one that parity forbids, and can shrink the spread between polarisations.", "The onsets share the error of HSE06's gap. In our tests on 56 compounds of Tl, Pb or Bi, HSE06 without spin–orbit coupling missed the measured gap by 0.5 eV on average, and was usually too wide.", "Coordinates of k are in the reciprocal axes of the conventional cell.", "The remaining notes are on the crystal's structure and ground state.", "Without spin–orbit coupling, the gap in r²SCAN+rVV10 of a compound of Pb, Bi or Po can be far wider than the real one, as it is in PbTe and Bi₂Te₃.", "With spin–orbit coupling a gap in r²SCAN+rVV10 is usually too narrow, so it needn't be nearer the real one than the gap without."], "caution": "Some of these results are doubtful; see the notes after them.", "values": {"refractive_index_at_long_wavelengths": 2.63, "electronic_permittivity": 6.93, "refractive_index_at_589_nm": 2.95, "refractive_index_at_589_nm_by_polarisation": {"across c": 3.13, "along c": 2.54}, "birefringence_at_long_wavelengths": 0.362, "birefringence_at_589_nm": 0.596, "abbe_number": null, "onset_of_direct_absorption_at_1_per_μm_eV": 2.79, "onset_above_band_gap_eV": 0.34, "onset_of_direct_absorption_at_10_per_μm_eV": 2.85, "direct_absorption_at_589_nm_per_μm": 0, "efficiency_of_an_ideal_solar_cell_0.5_μm_thick_by_direct_absorption_percent": 6.3}, "structure": {"cell": {"a": 8.047, "c": 23.349}, "sites": [["Rb", "9d", 0.5, 0, 0.5], ["Bi", "9e", 0.5, 0, 0], ["Zr", "3a", 0, 0, 0], ["S", "6c", 0, 0, 0.2653], ["S", "18h", 0.1547, 0.8453, 0.0628]], "relaxed_in": "r²SCAN+rVV10", "starting_structure": "a calculated one from the Alexandria database"}, "ground_state": {"method": "r²SCAN+rVV10", "program": "dft", "energy_above_hull_meV_per_atom": 4, "magnetic_order": "none"}, "notes_on_the_results": {"notes": ["Every transition is moved up by 0.46 eV, which makes the least direct gap 2.77 eV, as in HSE06. The band gap in HSE06 is 2.45 eV, and without phonons nothing is absorbed between the two.", "The transition across r²SCAN+rVV10's least direct gap, at the zone-boundary point k = (0.5, 0, 0.5), is weak: its Kane energy 2|p|²/m is 0.61 eV, as a mean over polarisations (0.92 across c and 0.00 along c). The first transition at that point whose mean Kane energy is 1 eV or more lies 0.10 eV higher. But absorption is strong just above that gap, so the transition across the least direct gap doesn't describe the edge.", "Some polarisation reaches 1 per μm at 2.78 eV, and at 3.22 eV all of them do, a spread of 0.43 eV. By axis, it is first reached at 2.78 eV across c and 3.22 eV along c.", "Up to 10 eV, the mean ε₂, smoothed by 0.1 eV, has peaks of 9.1 at 3.0 eV, 12 at 4.4 eV and 11 at 6.0 eV.", "The mean index rises by 0.4032 from 656 to 486 nm, for an Abbe number of 4.8, which doesn't count, since with phonons the crystal would absorb some of that light across its indirect gap.", "Sunlight (AM1.5G) offers 6.8 mA/cm² above the band gap of 2.45 eV, of which a film 500 nm thick on a mirror, with no reflection at its front, absorbs 3.2 by direct transitions. With only the radiative loss of a perfect absorber with that gap, a film's efficiency would be 6.3%. With so indirect a gap a real film also absorbs with a phonon's help, as silicon does, and could be far more efficient.", "Spin–orbit coupling, which is left out, narrows the least direct gap by 0.54 eV, and may move the onsets by as much. A solar cell's efficiency could be far from this one."]}, "run_times": {"this_property": ["HSE06 single point with band energies (15 atoms, 25 k-points, bands at 4 k-points): 32 s on 16 vCPUs (Intel Xeon).", "r²SCAN+rVV10 single point with independent-particle optics (15 atoms, 50 k-points, 148 bands, k·p interpolation between the k-points): 1.9 min on 4 vCPUs (Intel Xeon).", "r²SCAN+rVV10 single point with independent-particle optics (15 atoms, 50 k-points, 1 k-point for the optics, 34 empty bands): 72 s on 4 vCPUs (Intel Xeon).", "Together these used 21 vCPU-minutes."]}}